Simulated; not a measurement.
{"formula": "ZrCoZnAl", "space_group": "F-43m", "property": "optical response and colour of a metal", "method": {"name": "r²SCAN", "program": "dft", "known_error": "In our tests on 21 metals, its reflectance near 633 nm missed the measured one by 4 percentage points in the median, but by 19 to 28 in copper, TiN and AuAl₂, and in an earlier test by 38 in VN."}, "notes": ["The spectrum is that of independent particles, without local fields or spin–orbit coupling. The free electrons' damping isn't calculated, but taken as 0.1 eV. The transitions between bands are smeared by 0.1 eV, and their lifetimes, which would smooth peaks and dips, are left out.", "A reflectance is a flat surface's at normal incidence, and the colour is that of its mirror reflection in daylight. They and ε are means over polarisations. The film is free-standing and has that mean ε, and the sunlight is AM1.5G. The sphere is far smaller than the wavelength, and a value for a range is a mean over photon energy.", "These are the figures of the magnetic order that is given, and can change much with that order. The plasma energy and colour can be far off if the moments are false. Its magnetic order, with its orbitals, has less symmetry than the structure, and so adds to any difference between polarisations. Domains, or warmth, would average that part out.", "The lowest plasmon is taken as the first energy at which ε₁ rises through zero with an ε₂ under 2, or under 5 if that zero is sharp. The strongest peak of energy loss can lie far higher. Over 8 eV ε₁ often grazes zero, so the plasmon can be many eV wide, and another zero could have counted. Its energy hasn't been tested against measurement.", "The remaining notes are on the crystal's structure and ground state.", "r²SCAN puts the magnetic metals Cr, Fe and Co too low in energy beside many of their compounds, so one that has been made can seem unstable, most of all where that element is among its competing phases.", "r²SCAN can give a metal moments that are too large, or that the real one lacks, and can choose the wrong order."], "caution": "The crystal's structure or ground state is in some doubt; see the notes after the results.", "values": {"unscreened_plasma_energy_of_free_electrons_eV": 1.77, "polarisation_of_plasmon_and_onset": "in the direction in which the crystal conducts best", "lowest_plasmon_eV": 16.24, "interband_onset_eV": null, "reflectance_percent": {"450 nm": 49, "550 nm": 51, "633 nm": 50, "650 nm": 50}, "permittivity_at_633_nm": {"ε1": 6.6, "ε2": 20}, "interband_ε2": {"0.5 eV": 43, "0.75 eV": 21, "1 eV": 25, "1.25 eV": 40, "1.5 eV": 36, "2 eV": 21, "3 eV": 18, "5 eV": 11}, "colour_CIELAB": {"L*": 76, "a*": 0, "b*": 2, "C*": 2}, "sunlight_absorbed_by_an_opaque_piece_percent": 46, "daylight_through_a_10_nm_film_percent": 21, "width_of_hyperbolic_range_eV": null, "absorption_of_a_small_sphere_in_water_um2_per_um3": {"400 to 700 nm": 11, "700 to 1350 nm": 3.3}, "mean_interband_ε2_from_800_to_2500_nm": 32}, "structure": {"cell": {"a": 6.209}, "sites": [["Zr", "4a", 0, 0, 0], ["Co", "4c", 0.25, 0.25, 0.25], ["Zn", "4d", 0.75, 0.75, 0.75], ["Al", "4b", 0.5, 0.5, 0.5]], "relaxed_in": "r²SCAN", "starting_structure": "a calculated one from the Open Quantum Materials Database"}, "ground_state": {"method": "r²SCAN", "program": "dft", "energy_above_hull_meV_per_atom": 109, "magnetic_order": "antiferromagnetic"}, "notes_on_the_results": {"notes": ["The free electrons' plasma energy is 1.77 eV (1.9 at 44° from a, 1.9 at 35° from b and 1.6 at 55° from c). The plasmon is given for light polarised in the direction in which the crystal conducts best. That polarisation's ε₁ first rises through zero at 0.19 eV, but with an ε₂ of 54 that is too damped to count as a plasmon. The lowest zero that is sharp, or has little loss, is the plasmon at 16.24 eV.", "Up to 8 eV, the mean ε₂ of the transitions between bands has local peaks of 44 at 0.5 eV and 41 at 1.2 eV. For light polarised in the direction in which the crystal conducts best, the ε₂ of the transitions between bands is already over 1 at 0.3 eV, the lowest energy that is looked at, so no onset is given. A clear window, in which it stays under 1 just above the plasmon, is looked for only where the plasmon lies under 5 eV.", "The absorption of a small sphere of it in water has no strong, clear peak between 0.5 and 5 eV, but rises to 51 μm² per μm³ by 5 eV. The sphere's plasmon needs ε₁ near −3.5 and a small ε₂.", "From 3.61 eV to 3.97 eV, ε₁ is negative for one polarisation and positive for another. But to count as hyperbolic it has to be larger in size than ε₂ in both, and no such range is 0.05 eV wide. Within that stretch it comes nearest at 3.76 eV, where ε is −0.33 + 16i at 45° from b and 1.3 + 17i at 55° from b.", "The order of its spins splits polarisations that the structure makes alike, so its contrast between polarisations and any hyperbolic range may owe something to that order, and aren't given as values.", "The remaining notes are on the crystal's structure and ground state.", "In its magnetic order, a distortion strains the crystal by up to 0.3% and shifts atoms by up to 0.01 Å, which is averaged out in the structure that is given."]}, "run_times": {"this_property": ["r²SCAN single point with independent-particle optics (8 atoms, 864 k-points, 102 bands, k·p interpolation between the k-points, spin-polarised): 99 s on 16 vCPUs (Intel Xeon)."]}}